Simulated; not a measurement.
{"formula": "V3NiIr2Ga2Al", "space_group": "Amm2", "property": "plasma frequency and Fermi velocity", "method": {"name": "r²SCAN", "program": "The DFT code and BoltzTraP2 26.3.1", "known_error": "In our tests on 28 metals, its plasma frequencies missed the measured ones by 13% in the median and were mostly too high, most of all in the magnets Fe and FeSn, at 1.7 and 2.6 times the measured."}, "notes": ["BoltzTraP2 interpolated the bands from 150 irreducible k-points. The sums over the Fermi surface are at 300 K, without spin–orbit coupling. The plasma frequency is Drude's, unscreened. All electrons are taken to have one mean free path λ, which isn't calculated. Correlations that make electrons heavier are left out.", "These are the figures of the magnetic order that is given, and can change much with that order.", "The remaining notes are on the crystal's structure and ground state.", "r²SCAN can give a metal moments that are too large, or that the real one lacks, and can choose the wrong order."], "values": {"plasma_frequency_eV": 1.62, "rms_fermi_velocity_1e5_m_per_s": 1.85, "resistivity_times_mean_free_path_1e-16_ohm_m2": 36.7, "lowest_plasma_frequency_eV": 1.13, "highest_plasma_frequency_eV": 2.15, "resistivity_times_mean_free_path_along_best_axis_1e-16_ohm_m2": 23.3, "resistivity_times_mean_free_path_along_worst_axis_1e-16_ohm_m2": 58.5}, "structure": {"cell": {"a": 2.788, "b": 12.332, "c": 7.117}, "sites": [["V", "2a", 0, 0, 0], ["V", "4d", 0, 0.1875, 0.4477], ["Ni", "2a", 0, 0, 0.6346], ["Ir", "4e", 0.5, 0.1633, 0.1337], ["Ga", "4e", 0.5, 0.1412, 0.7699], ["Al", "2b", 0.5, 0, 0.3565]], "relaxed_in": "r²SCAN", "starting_structure": "a calculated one from the Open Quantum Materials Database"}, "ground_state": {"method": "r²SCAN", "program": "dft", "energy_above_hull_meV_per_atom": 102, "magnetic_order": "antiferromagnetic"}, "notes_on_the_results": {"notes": ["The plasma frequency is 2.15 eV along a, 1.42 along b and 1.13 along c, with a root mean square of 1.62. On their own k-mesh, these sums have 0.40 states per eV and atom at the Fermi level.", "The resistivity times λ is 23.3 × 10⁻¹⁶ Ω m² along a, 46.4 along b and 58.5 along c, with a harmonic mean of 36.7."]}, "run_times": {"this_property": ["r²SCAN single point with band energies, 3 runs (18 atoms, 360 k-points, spin-polarised): from 55 s (bands at 60 k-points) to 2.0 min (bands at 320 k-points) on 16 vCPUs (AMD EPYC), summing to 4.0 min.", "BoltzTraP2, band interpolation and Boltzmann transport, 2 runs (18 atoms, 18 bands): 5 s (60 irreducible k-points) and 6 s (150 irreducible k-points) on 4 vCPUs (AMD EPYC).", "Together these used 65 vCPU-minutes."]}}